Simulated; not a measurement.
{"formula": "LiPbYS3", "space_group": "C2/m", "property": "orbital make-up of the electronic states", "method": {"name": "r²SCAN, with Löwdin's projections of the states", "program": "our DFT code", "known_error": "In our tests on 61 crystals, our DFT code and VASP agreed within 0.05 eV on a centre and 1 point on a share nine times in ten, but another choice of orbitals often changes a share by 10 to 60% of itself, and typically moves a centre by 0.1 eV, or by 0.3 for an early metal's d and 0.7 for a metal's p."}, "notes": ["Our DFT code projects the states on free atoms' orbitals, made orthogonal by Löwdin's method, and our own script averages over energy, so counts and shares are approximate.", "A shell's centre is the mean energy of the middle 80% of its filled states, over all its element's atoms, and its marks are the means around their 10% and 90% points. Its count includes its share of the bonds, so a formally empty shell has one too.", "Energies are from the valence-band top, and states are counted down to −17 eV. A shell may have gaps between its marks, so its centre is a mean and needn't be a level. Weight in a distant band can pull a mark far out, and the centre too.", "The shares of the highest filled and the lowest empty state are means over any states that are degenerate with them. Those within 0.3 eV can differ, since a flatter band nearby can outweigh that state.", "The rest of the states lies in shells that aren't named, such as most elements' outer s, or in no orbital, as between the atoms. Most metals' empty p shells aren't projected on, so their neighbours' counts and shares take in part of that weight.", "The d shell of Y is wide enough to take in part of the neighbours' states, so its weight in the filled states can be too high.", "These states are calculated without spin–orbit coupling, which would split Pb 6p.", "The remaining notes are on the crystal's structure and ground state.", "Without spin–orbit coupling, the gap in r²SCAN of a compound of Pb, Bi or Po can be far wider than the real one, as it is in PbTe and Bi₂Te₃.", "With spin–orbit coupling a gap in r²SCAN is usually too narrow, so it needn't be nearer the real one than the gap without."], "structure": {"cell": {"a": 16.938, "b": 3.936, "c": 8.351, "beta": 104.03}, "sites": [["Li", "4i", 0.0008, 0, 0.6968], ["Pb", "4i", 0.3675, 0, 0.938], ["Y", "4i", 0.3348, 0, 0.412], ["S", "2a", 0, 0, 0], ["S", "2d", 0, 0.5, 0.5], ["S", "4i", 0.1676, 0, 0.3596], ["S", "4i", 0.172, 0, 0.8136]], "relaxed_in": "r²SCAN", "starting_structure": "a calculated one from the Open Quantum Materials Database"}, "values": {"filled_shells": {"Pb 6s": {"electrons_per_atom": 1.9, "centre_eV": -6.86, "lower_mark_eV": -8.9, "upper_mark_eV": -1.3}, "Pb 6p": {"electrons_per_atom": 1.4, "centre_eV": null, "lower_mark_eV": null, "upper_mark_eV": -1.4}, "Y 4d": {"electrons_per_atom": 1.8, "centre_eV": null, "lower_mark_eV": null, "upper_mark_eV": -1.3}, "S 3p": {"electrons_per_atom": 4.9, "centre_eV": -2.1, "lower_mark_eV": -3.6, "upper_mark_eV": -0.8}}, "shares_within_0.3_eV_of_the_valence_band_top_percent": {"S 3p": 75, "Pb 6s": 16, "Pb 6p": 4, "Y 4d": 3, "the rest": 2}, "shares_within_0.3_eV_of_the_conduction_band_bottom_percent": {"Y 4d": 54, "Pb 6p": 23, "S 3p": 9, "the rest": 15}, "shares_of_the_highest_filled_state_percent": {"S 3p": 74, "Pb 6s": 20, "Y 4d": 2, "Pb 6p": 2, "the rest": 2}, "shares_of_the_lowest_empty_state_percent": {"Y 4d": 46, "Pb 6p": 32, "S 3p": 5, "the rest": 17}}, "ground_state": {"method": "r²SCAN", "program": "our DFT code", "energy_above_hull_meV_per_atom": 29, "magnetic_order": "none"}, "notes_on_the_results": {"notes": ["Part of Pb 6p lies far down, among the s bands, which pull its lower mark down to −12.0 eV, and can pull its centre too, which comes out at −4.04 eV, so neither is given as a value.", "Part of Y 4d lies far down, among the s bands, which pull its lower mark down to −11.9 eV, and can pull its centre too, which comes out at −3.63 eV, so neither is given as a value."]}, "run_times": {"this_property": ["Our DFT code, r²SCAN single point with density of states (12 atoms, 147 k-points, 1,575-point k-mesh for the density of states): 37 s on 16 vCPUs (Intel Xeon)."]}}